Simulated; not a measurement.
{"series": "Wet etching by H₃PO₄, with 3 further water molecules: SiF–NHSiH₃, with F or NHSiH₃ on the centre", "what_changes": "the number of NHSiH₃ groups on the centre", "about": "These values are gathered from the members' own records, and the series may have further members that aren't given here. A pair of members is compared in the methods that have both. The methods disagree on it if two put it in opposite orders, each by more than any stated margin, and it's otherwise too close to tell if one is within that margin. Signs are counted likewise. A percentage is null where the mean size is within the margin. Agreement between methods doesn't show that they're right.", "quantities": [{"quantity": "the free-energy barrier at 25 °C, in kJ/mol, as the largest rise from the separate reactants, their complex or an intermediate", "methods_and_checks": ["Each cluster is a free molecule, whose name gives the bond that breaks after a dash, or as atoms 1 and 2 of its SMILES, and one step's rate isn't a film's etch rate. The functionals' values are def2-TZVPD single points by PySCF 2.15.1, in SMD water unless another continuum is named, on B3LYP-D4's structures, which a learned potential proposed, and with B3LYP-D4's vibrations. Any CCSD(T) is Psi4 1.11's DLPNO, with MP2's correction to the basis limit and ωB97M-V's solvation. The separate reactants are the cluster alone, and the etchant with its waters, each at 1 mol/L but for water, which is pure. Every method's barrier is along the path whose top is the lowest found by ωB97M-V, though it may start from a minimum beside that path, and every method's highest free energy is on that same path, which needn't be the lowest by the other methods. These calculations missed their check against measurements. ωB97M-V's barriers are 13 kJ/mol (17%) off on average for molecules in water, and order 49 of 53 clearly different pairs rightly, but its differences are about as far off as the measured ones are large. Against films' etch rates it's 27 kJ/mol (30%) off for Si, Ge and their compounds, and 44 (54%) too low for metals' oxides. It orders only 24 of 35 clear pairs of films rightly, and wrongly makes nitride faster than silica in dilute HF, and Ge slower than Si in H₂O₂."], "members": [{"member": "SiF₃–NHSiH₃", "note": "Associative.", "ωB97M-V": 43.8, "PBE0-D3(BJ)": 42.0, "r²SCAN-D4": 38.8, "LC-ωPBE-D3(BJ)": 47.2, "CCSD(T)": 43.4, "ωB97M-V in C-PCM": 44.0}, {"member": "Si(NHSiH₃)F₂–NHSiH₃", "note": "Associative.", "ωB97M-V": 35.4, "PBE0-D3(BJ)": 34.3, "r²SCAN-D4": 28.7, "LC-ωPBE-D3(BJ)": 35.5, "ωB97M-V in C-PCM": 45.2}, {"member": "Si(NHSiH₃)₂F–NHSiH₃", "note": "Associative.", "ωB97M-V": 41.8, "PBE0-D3(BJ)": 40.4, "r²SCAN-D4": 36.0, "LC-ωPBE-D3(BJ)": 41.3, "ωB97M-V in C-PCM": 47.1}], "agreement": {"margin": 4.0, "all methods": {"on_each_member's_sign": {"agree": 3, "disagree": 0}, "on_each_pair's_order": {"agree": 0, "disagree": 0, "too_close_to_tell": 3}}, "PBE0-D3(BJ) against ωB97M-V": {"on_each_member's_sign": {"agree": 3, "disagree": 0}, "on_each_pair's_order": {"agree": 2, "disagree": 0, "too_close_to_tell": 1}, "mean_difference": -1.43, "mean_absolute_difference_as_percent_of_the_mean_size": 3.6, "mean_absolute_difference_in_changes_between_members_as_percent_of_their_mean_size": 8.3}, "r²SCAN-D4 against ωB97M-V": {"on_each_member's_sign": {"agree": 3, "disagree": 0}, "on_each_pair's_order": {"agree": 2, "disagree": 0, "too_close_to_tell": 1}, "mean_difference": -5.83, "mean_absolute_difference_as_percent_of_the_mean_size": 14.5, "mean_absolute_difference_in_changes_between_members_as_percent_of_their_mean_size": 20.2}, "LC-ωPBE-D3(BJ) against ωB97M-V": {"on_each_member's_sign": {"agree": 3, "disagree": 0}, "on_each_pair's_order": {"agree": 2, "disagree": 0, "too_close_to_tell": 1}, "mean_difference": 1.0, "mean_absolute_difference_as_percent_of_the_mean_size": 3.3, "mean_absolute_difference_in_changes_between_members_as_percent_of_their_mean_size": 46.4}, "ωB97M-V in C-PCM against ωB97M-V": {"on_each_member's_sign": {"agree": 3, "disagree": 0}, "on_each_pair's_order": {"agree": 0, "disagree": 0, "too_close_to_tell": 3}, "mean_difference": 5.1, "mean_absolute_difference_as_percent_of_the_mean_size": 12.6, "mean_absolute_difference_in_changes_between_members_as_percent_of_their_mean_size": 114.3}}}, {"quantity": "the path's highest free energy above the separate reactants at 25 °C, in kJ/mol", "methods_and_checks": ["Each cluster is a free molecule, whose name gives the bond that breaks after a dash, or as atoms 1 and 2 of its SMILES, and one step's rate isn't a film's etch rate. The functionals' values are def2-TZVPD single points by PySCF 2.15.1, in SMD water unless another continuum is named, on B3LYP-D4's structures, which a learned potential proposed, and with B3LYP-D4's vibrations. Any CCSD(T) is Psi4 1.11's DLPNO, with MP2's correction to the basis limit and ωB97M-V's solvation. The separate reactants are the cluster alone, and the etchant with its waters, each at 1 mol/L but for water, which is pure. Every method's barrier is along the path whose top is the lowest found by ωB97M-V, though it may start from a minimum beside that path, and every method's highest free energy is on that same path, which needn't be the lowest by the other methods. These calculations missed their check against measurements. ωB97M-V's barriers are 13 kJ/mol (17%) off on average for molecules in water, and order 49 of 53 clearly different pairs rightly, but its differences are about as far off as the measured ones are large. Against films' etch rates it's 27 kJ/mol (30%) off for Si, Ge and their compounds, and 44 (54%) too low for metals' oxides. It orders only 24 of 35 clear pairs of films rightly, and wrongly makes nitride faster than silica in dilute HF, and Ge slower than Si in H₂O₂."], "members": [{"member": "SiF₃–NHSiH₃", "ωB97M-V": 29.7, "PBE0-D3(BJ)": 31.4, "r²SCAN-D4": 25.7, "LC-ωPBE-D3(BJ)": 32.9, "CCSD(T)": 39.4, "ωB97M-V in C-PCM": 34.5}, {"member": "Si(NHSiH₃)F₂–NHSiH₃", "ωB97M-V": 35.4, "PBE0-D3(BJ)": 34.3, "r²SCAN-D4": 28.7, "LC-ωPBE-D3(BJ)": 35.5, "ωB97M-V in C-PCM": 45.2}, {"member": "Si(NHSiH₃)₂F–NHSiH₃", "ωB97M-V": 41.8, "PBE0-D3(BJ)": 40.4, "r²SCAN-D4": 36.0, "LC-ωPBE-D3(BJ)": 41.3, "ωB97M-V in C-PCM": 47.1}], "agreement": {"margin": 4.0, "all methods": {"on_each_member's_sign": {"agree": 3, "disagree": 0}, "on_each_pair's_order": {"agree": 1, "disagree": 0, "too_close_to_tell": 2}}, "PBE0-D3(BJ) against ωB97M-V": {"on_each_member's_sign": {"agree": 3, "disagree": 0}, "on_each_pair's_order": {"agree": 2, "disagree": 0, "too_close_to_tell": 1}, "mean_difference": -0.267, "mean_absolute_difference_as_percent_of_the_mean_size": 3.9, "mean_absolute_difference_in_changes_between_members_as_percent_of_their_mean_size": 25.6}, "r²SCAN-D4 against ωB97M-V": {"on_each_member's_sign": {"agree": 3, "disagree": 0}, "on_each_pair's_order": {"agree": 2, "disagree": 0, "too_close_to_tell": 1}, "mean_difference": -5.5, "mean_absolute_difference_as_percent_of_the_mean_size": 15.4, "mean_absolute_difference_in_changes_between_members_as_percent_of_their_mean_size": 22.3}, "LC-ωPBE-D3(BJ) against ωB97M-V": {"on_each_member's_sign": {"agree": 3, "disagree": 0}, "on_each_pair's_order": {"agree": 2, "disagree": 0, "too_close_to_tell": 1}, "mean_difference": 0.933, "mean_absolute_difference_as_percent_of_the_mean_size": 3.6, "mean_absolute_difference_in_changes_between_members_as_percent_of_their_mean_size": 30.6}, "ωB97M-V in C-PCM against ωB97M-V": {"on_each_member's_sign": {"agree": 3, "disagree": 0}, "on_each_pair's_order": {"agree": 2, "disagree": 0, "too_close_to_tell": 1}, "mean_difference": 6.63, "mean_absolute_difference_as_percent_of_the_mean_size": 18.6, "mean_absolute_difference_in_changes_between_members_as_percent_of_their_mean_size": 41.3}}}, {"quantity": "the free energy of the whole reaction with the neutral reagent, between separate molecules with no explicit water at 25 °C, in kJ/mol", "methods_and_checks": ["Each cluster is a free molecule, whose name gives the bond that breaks after a dash, or as atoms 1 and 2 of its SMILES, and one step's rate isn't a film's etch rate. The functionals' values are def2-TZVPD single points by PySCF 2.15.1, in SMD water unless another continuum is named, on B3LYP-D4's structures, which a learned potential proposed, and with B3LYP-D4's vibrations. Any CCSD(T) is Psi4 1.11's DLPNO, with MP2's correction to the basis limit and ωB97M-V's solvation. The separate reactants are the cluster alone, and the etchant with its waters, each at 1 mol/L but for water, which is pure.", "Against eight measured equilibria, ωB97M-V's net reactions are 28 kJ/mol (109%) too favourable for the four in which HF replaces a borate's OH, and 6 (47%) off on average for the rest."], "members": [{"member": "SiF₃–NHSiH₃", "ωB97M-V": -6.0, "PBE0-D3(BJ)": -4.5, "r²SCAN-D4": -9.4, "LC-ωPBE-D3(BJ)": -3.5, "CCSD(T)": -8.1, "ωB97M-V in C-PCM": -10.7}, {"member": "Si(NHSiH₃)F₂–NHSiH₃", "ωB97M-V": -17.7, "PBE0-D3(BJ)": -15.4, "r²SCAN-D4": -19.9, "LC-ωPBE-D3(BJ)": -15.2, "CCSD(T)": -18.8, "ωB97M-V in C-PCM": -19.4}, {"member": "Si(NHSiH₃)₂F–NHSiH₃", "ωB97M-V": -28.6, "PBE0-D3(BJ)": -25.2, "r²SCAN-D4": -29.8, "LC-ωPBE-D3(BJ)": -26.6, "CCSD(T)": -29.2, "ωB97M-V in C-PCM": -28.7}], "agreement": {"margin": 4.0, "all methods": {"on_each_member's_sign": {"agree": 2, "disagree": 0, "too_close_to_tell": 1}, "on_each_pair's_order": {"agree": 3, "disagree": 0}}, "PBE0-D3(BJ) against ωB97M-V": {"on_each_member's_sign": {"agree": 3, "disagree": 0}, "on_each_pair's_order": {"agree": 3, "disagree": 0}, "mean_difference": 2.4, "mean_absolute_difference_as_percent_of_the_mean_size": 13.8, "mean_absolute_difference_in_changes_between_members_as_percent_of_their_mean_size": 8.4}, "r²SCAN-D4 against ωB97M-V": {"on_each_member's_sign": {"agree": 3, "disagree": 0}, "on_each_pair's_order": {"agree": 3, "disagree": 0}, "mean_difference": -2.27, "mean_absolute_difference_as_percent_of_the_mean_size": 13.0, "mean_absolute_difference_in_changes_between_members_as_percent_of_their_mean_size": 9.7}, "LC-ωPBE-D3(BJ) against ωB97M-V": {"on_each_member's_sign": {"agree": 2, "disagree": 0, "too_close_to_tell": 1}, "on_each_pair's_order": {"agree": 3, "disagree": 0}, "mean_difference": 2.33, "mean_absolute_difference_as_percent_of_the_mean_size": 13.4, "mean_absolute_difference_in_changes_between_members_as_percent_of_their_mean_size": 2.2}, "CCSD(T) against ωB97M-V": {"on_each_member's_sign": {"agree": 3, "disagree": 0}, "on_each_pair's_order": {"agree": 3, "disagree": 0}, "mean_difference": -1.27, "mean_absolute_difference_as_percent_of_the_mean_size": 7.3, "mean_absolute_difference_in_changes_between_members_as_percent_of_their_mean_size": 6.6}, "ωB97M-V in C-PCM against ωB97M-V": {"on_each_member's_sign": {"agree": 3, "disagree": 0}, "on_each_pair's_order": {"agree": 3, "disagree": 0}, "mean_difference": -2.17, "mean_absolute_difference_as_percent_of_the_mean_size": 12.4, "mean_absolute_difference_in_changes_between_members_as_percent_of_their_mean_size": 20.4}}}]}